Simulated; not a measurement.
{"formula": "CsSbClF3", "space_group": "I-42m", "property": "Seebeck coefficient against doping and temperature", "of": {"carriers": "holes"}, "method": {"name": "Boltzmann equation at a constant relaxation time, on r²SCAN's bands with spin–orbit coupling", "program": "The DFT code and BoltzTraP2 26.3.1", "known_error": "In our only tests with gaps over 1 eV in r²SCAN, on three oxides and TiCoSb, whose gaps reach 2.2 eV, it fell short of all 14 measured coefficients, typically by a third."}, "notes": ["BoltzTraP2 interpolated the bands from 57 k-points that symmetry leaves distinct, and misses further points near the edges by about 1 meV.", "Each mass is that of one parabolic band with as many holes and the same conductivity or Seebeck coefficient.", "While one sign of carrier conducts, the coefficient depends on how the relaxation time changes with energy, and not on its length. The second set of values has scattering in proportion to the density of states, which in doped crystals missed measurements by more, nearly always falling short, and sometimes had the wrong sign.", "The highest power factor is sought among the dopings of 10¹⁷ to 10²¹ per cm³ that give the coefficient the carriers' own sign, and leave the Fermi level within 0.5 eV of the gap.", "Doping only moves the Fermi level in the static crystal's bands, which is crude at 10²¹ per cm³. Phonon drag and polarons are left out, and whether the crystal can be so doped or so heated isn't calculated.", "The remaining notes are on the crystal's structure and ground state.", "The gap of a halide in r²SCAN is typically 25 to 35% too narrow, by our tests.", "With spin–orbit coupling a gap in r²SCAN is usually too narrow, so it needn't be nearer the real one than the gap without."], "caution": "Some of these results are doubtful; see the notes after them.", "values": {"net_doping_per_cm3": [1e+18, 1e+19, 1e+20, 1e+21], "seebeck_coefficient_microvolt_per_K": {"300 K": [634, 435, 237, 51], "600 K": [679, 481, 281, 73], "900 K": [694, 495, 296, 80]}, "seebeck_coefficient_with_scattering_by_density_of_states_microvolt_per_K": {"300 K": [609, 411, 214, 33], "600 K": [664, 466, 268, 70], "900 K": [688, 489, 290, 81]}, "seebeck_coefficient_by_axis_microvolt_per_K": {"a": {"300 K": [634, 435, 237, 51], "600 K": [679, 481, 281, 73], "900 K": [694, 495, 296, 80]}, "c": {"300 K": [572, 374, 178, 4], "600 K": [630, 432, 233, 24], "900 K": [658, 459, 260, 49]}}, "conductivity_over_relaxation_time_1e18_per_ohm_m_s": {"300 K": [0.013, 0.13, 1.2, 9.0], "600 K": [0.0095, 0.095, 0.93, 6.8], "900 K": [0.0073, 0.073, 0.71, 5.3]}, "conductivity_over_relaxation_time_by_axis_1e18_per_ohm_m_s": {"a": {"300 K": [0.019, 0.19, 1.9, 14], "600 K": [0.014, 0.14, 1.4, 10], "900 K": [0.011, 0.11, 1.1, 7.9]}, "c": {"300 K": [7.1e-05, 0.0007, 0.006, 0.021], "600 K": [3.4e-05, 0.00033, 0.0031, 0.015], "900 K": [2.1e-05, 0.00021, 0.002, 0.011]}}, "fermi_level_below_the_valence_band_top_eV": {"300 K": [-0.14, -0.08, -0.01, 0.09], "600 K": [-0.32, -0.2, -0.08, 0.08], "900 K": [-0.52, -0.34, -0.16, 0.06]}, "conductivity_mass_in_electron_masses": {"300 K": [2.2, 2.2, 2.3, 3.1], "600 K": [3.0, 3.0, 3.0, 4.1], "900 K": [3.9, 3.9, 4.0, 5.3]}, "seebeck_mass_in_electron_masses": {"300 K": [3.0, 3.0, 2.8, 1.7], "600 K": [2.1, 2.1, 2.0, 1.3], "900 K": [1.6, 1.6, 1.5, 0.92]}, "highest_power_factor_over_relaxation_time_1e10_W_per_m_K2_s": {"300 K": 7.7, "600 K": 9.0, "900 K": 7.8}, "doping_at_that_power_factor_per_cm3": {"300 K": 2e+20, "600 K": 3e+20, "900 K": 3e+20}, "seebeck_coefficient_at_that_power_factor_microvolt_per_K": {"300 K": 178, "600 K": 194, "900 K": 200}, "gap_of_these_bands_eV": 3.96}, "structure": {"cell": {"a": 9.898, "c": 11.705}, "sites": [["Cs", "4d", 0, 0.5, 0.25], ["Cs", "4e", 0, 0, 0.1964], ["Sb", "8i", 0.2105, 0.2105, 0.459], ["Cl", "8f", 0.2912, 0, 0], ["F", "8i", 0.2209, 0.2209, 0.8148], ["F", "16j", 0.0316, 0.2243, 0.3829]], "relaxed_in": "r²SCAN", "starting_structure": "a measured one from the Crystallography Open Database"}, "ground_state": {"method": "r²SCAN", "program": "dft", "energy_above_hull_meV_per_atom": 0, "magnetic_order": "none"}, "notes_on_the_results": {"notes": ["The bands have a gap of 3.96 eV, against a gap of 4.10 eV without spin–orbit coupling.", "Within 0.3 eV of their top, the valence bands have maxima at Γ (one valley).", "The values without an axis are for grains of all orientations side by side. It can conduct under 5% as well along c as it does at best, so the coefficient there is of little use."]}, "run_times": {"this_property": ["r²SCAN+SOC single point with band energies, 3 runs (24 atoms, 16 k-points): from 39 s (bands at 13 k-points) to 2.2 min (bands at 56 k-points) on 16 vCPUs (Intel Xeon), summing to 3.8 min.", "BoltzTraP2, band interpolation and Boltzmann transport (24 atoms, 18 bands, 57 irreducible k-points): 3 s on 4 vCPUs (AMD EPYC).", "BoltzTraP2, band interpolation and search for valleys (24 atoms, 18 bands, 57 irreducible k-points): 2 s on 4 vCPUs (AMD EPYC).", "Together these used 61 vCPU-minutes."]}}